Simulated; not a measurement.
{"title": "Selective deposition: the packing of a layer of nPrCOOH [butanoic acid] on amorphous HfO₂ with 6.7 OH per nm²", "series": [{"series": "Selective deposition: a layer of nPrCOOH [butanoic acid] on each surface", "what_changes": "the surface"}, {"series": "Selective deposition: a layer of each inhibitor on amorphous HfO₂ with 6.7 OH per nm²", "what_changes": "the inhibitor"}], "layer": "a layer of C₄H₇O₂ from nPrCOOH, held by O–Hf bonds, in place of some of the face's OH", "equation": "nPrCOOH + OH* → C₄H₇O₂* + H₂O", "notation": "A star marks what is bound to the surface.", "method": {"slab": "The slab was cut from a glass that the learned potential PET-MAD-S 1.6 quenched from the melt, and that r²SCAN+rVV10 relaxed to zero stress. Its lower part is held, and carries three split water molecules. That potential placed the water, and annealed the slab, and r²SCAN+rVV10 then chose among several forms. For this record DFT relaxed all but the 49 held atoms of the slab's 105 (Hf₂₈H₁₄O₆₃), in a periodic cell of 11.05 by 10.82 Å at 92° (1.19 nm²) that is 32.5 Å high.", "dft": "Plane-wave PAW DFT, with a cutoff of 540 eV (around which the plane waves fade out), the Γ point alone, Gaussian smearing of 0.01 eV and a dipole correction. Each gas is one molecule in a box, at the same cutoff. Structures were converged on r²SCAN+rVV10's own forces, nearly always to 0.04 eV/Å, and to 0.1 unless a doubt says otherwise, by our optimiser, in which a learned potential only chooses the next point. Each energy is then a single point with a search for lower electronic states, magnetic ones included. The values in HSE06-D3(BJ), optB88-vdW, rev-vdW-DF2 and ωB97M-V are such single points on r²SCAN+rVV10's structures, and not those methods' own minima or saddles.", "form": "Its form is the product of a first reaction on the clean face: condensation of its O–H with the face's O–H group. Our rule on r²SCAN+rVV10's rates picked it as the likeliest to last, of the forms that were calculated.", "search": "Molecules were added one at a time, from 549 starts in all, which the potential PET-MAD (PET-MAD-S 1.6, learned from r²SCAN without spin), with D3(BJ) added, relaxed and ranked. In that search each took the lowest site that was left, and the earlier ones kept theirs, though DFT may have preferred other sites at each coverage. The best were also annealed from 450 K with a second learned potential. At each listed coverage DFT took a few steps from the best few of each search, and relaxed the lowest. A lower packing may exist.", "lower_forms": "In r²SCAN+rVV10, a start from the packing of an inhibitor with other tails found the cell with 1 molecule 0.21 eV lower, the cell with 2 molecules 0.16 eV lower and the cell with 3 molecules 0.10 eV lower. DFT relaxed each such form, in which molecules or protons have moved, and perhaps some of the face's own atoms and bonds. The energies below are the lowest forms', but the structures, their other properties and the run times are the first search's."}, "known_errors": ["This method's transition states missed our check against measurements: r²SCAN+rVV10 put 18 of 19, mostly of small molecules on silicon and metals, lower against the gas than experiments do, and was off by 0.38 eV on average (76% of their mean size, or 3.7 decades in a rate at 250 °C), and rev-vdW-DF2 by 0.30 eV (59%). A second check judged r²SCAN+rVV10's mean errors by pass marks that we fixed beforehand. Its measurements are mostly of small molecules, and its desorptions mostly of weakly bound ones, near 200 K. The 55 free-energy barriers to desorption from metals were 22% off, mostly too high, which passes, but is no better than guessing one value for all (rev-vdW-DF2 was 30% off, mostly too low, and misses). Without Au and Ag r²SCAN+rVV10's error is 32%, which would miss. The 31 on bare oxides and graphite were 18% off, which passes (rev-vdW-DF2 was 29% off, and misses). The 20 prefactors of desorption were 1.5 decades off, mostly too high, which only just passes, but is no better than guessing one value for all. The 16 free-energy barriers to a first reaction on metals were 26% off, mostly too low, which misses (rev-vdW-DF2 was 26% off, mostly too low, and misses). The 14 free-energy barriers to a layer's decomposition on metals were 51% off, mostly too high, which misses, and is no better than guessing one value for all (rev-vdW-DF2 was 50% off, and misses). The worst was four times too high, in a perfect layer that left its fragments no free site, and 3 more layers gave no value. The 10 chances that a precursor reacts at a collision were 4.2 decades off, too high in 8, which misses, and is no better than guessing one value for all (rev-vdW-DF2 was 4.0 decades off, too high in 8, and misses). About half of those references are our estimates from the dose that saturates a face, whereas the calculation is for its best site. The 12 chances that H₂ or CH₄ reacts at a collision with a metal were 1.6 decades off, too high in 12, which passes (rev-vdW-DF2 was 1.0 decades off, too high in 10, and passes). The 43 full layers' densities were 27% off, which misses. On metals the outcome was right for 42 of 43 molecules that react on heating, and 18 of 27 that leave whole, which misses. Another 5 of its slowest cases hadn't ended. No rate was checked for a precursor of Mo, Ru or Hf, on a native oxide, or for any precursor on a layer.", "Of 30 random early layers that were searched again, twice as hard and from another seed, 28 (nine on conductors) were compared in r²SCAN+rVV10, as the other two had since been given another form. The full layer's count changed in 10 (36%), by one molecule in seven and by two in three, so its density is rough. At the same coverage the mean energy of adding moved by 0.05 eV on average (4% of its mean size), either way. The first molecule's moved by over 0.1 eV in five, and by 0.69 eV (32%) at most.", "This is one patch of 1.2 nm² of one glass, whose sites differ from each other and from other patches'.", "Every molecule takes one form, that of the first on the clean face, and counts only if it lies about as close to the face as that. Later reactions, such as further bonds to the face or cross-links, are left out, as are the barriers to adding each molecule. The cell holds a whole number of molecules, so the density comes in steps of 0.84 per nm². A real layer has disorder and gaps that so small a cell can't show.", "Energies are electronic ones, extrapolated to no smearing, with no zero-point, thermal or entropy terms and no spin–orbit coupling. They hold for this slab and coverage, and the slab's size wasn't varied for this case.", "These are calculated steps on ideal slabs, and no forecast of whether or where a film grows, even where the methods agree. A rule that we built on such steps called 22 of 50 published cases of selective deposition rightly (44%), where always saying “no selectivity” gets 25."], "coverages": {"about": "An energy of adding is the equation's, for each molecule that was added since the row before, and is negative where that is favourable. Heights are those of each molecule's top atom above the clean face's four highest heavy atoms. The hidden share and the widest opening (a circle's diameter) are of the molecules' van der Waals spheres, seen from straight above. The spacing is the mean distance to the nearest molecule's foot. Charges are Bader's, for each molecule's largest fragment. All but the energies are r²SCAN+rVV10's.", "in_order": [{"molecules": 0, "per_nm2": 0.0, "protons_on_the_face": {"O–H": 8}, "dipole_e_Å": 0.45, "levels_from_the_vacuum_eV": {"highest_filled": -5.68, "lowest_empty": -1.4}}, {"molecules": 1, "per_nm2": 0.8, "bonds_to_the_face": {"O–Hf": {"for_each_molecule": 2.0, "mean_Å": 2.18}}, "hydrogen_bonds": {"the face's O–H to its O": {"for_each_molecule": 1.0, "mean_Å": 2.23}}, "heights_Å": [2.9], "spacing_Å": 10.8, "hidden_share": 0.23, "widest_opening_Å": 8.9, "charge_e": -0.75, "protons_on_the_face": {"O–H": 7}, "dipole_e_Å": 0.47, "levels_from_the_vacuum_eV": {"highest_filled": -5.72, "lowest_empty": -1.42}}, {"molecules": 2, "per_nm2": 1.7, "bonds_to_the_face": {"O–Hf": {"for_each_molecule": 2.5, "mean_Å": 2.27}, "C–Hf": {"for_each_molecule": 0.5, "mean_Å": 2.79}}, "heights_Å": [2.5, 3.9], "spacing_Å": 5.8, "hidden_share": 0.48, "widest_opening_Å": 5.7, "charge_e": -0.75, "protons_on_the_face": {"O–H": 6}, "dipole_e_Å": 0.63, "levels_from_the_vacuum_eV": {"highest_filled": -5.38, "lowest_empty": -1.3}}, {"molecules": 3, "per_nm2": 2.5, "bonds_to_the_face": {"O–Hf": {"for_each_molecule": 2.3, "mean_Å": 2.24}, "C–Hf": {"for_each_molecule": 0.3, "mean_Å": 2.76}}, "heights_Å": [2.3, 2.7, 4.1], "spacing_Å": 4.3, "hidden_share": 0.69, "widest_opening_Å": 4.0, "charge_e": -0.75, "protons_on_the_face": {"O–H": 5}, "dipole_e_Å": 0.51, "levels_from_the_vacuum_eV": {"highest_filled": -5.52, "lowest_empty": -1.48}}, {"molecules": 4, "per_nm2": 3.3, "bonds_to_the_face": {"O–Hf": {"for_each_molecule": 2.2, "mean_Å": 2.22}, "C–Hf": {"for_each_molecule": 0.2, "mean_Å": 2.78}}, "heights_Å": [2.3, 3.5, 3.7, 4.0], "spacing_Å": 4.0, "hidden_share": 0.89, "widest_opening_Å": 1.5, "charge_e": -0.73, "protons_on_the_face": {"O–H": 4}, "dipole_e_Å": 0.54, "levels_from_the_vacuum_eV": {"highest_filled": -5.46, "lowest_empty": -1.53}}, {"molecules": 5, "per_nm2": 4.2, "bonds_to_the_face": {"O–Hf": {"for_each_molecule": 2.2, "mean_Å": 2.23}, "C–Hf": {"for_each_molecule": 0.2, "mean_Å": 2.73}}, "hydrogen_bonds": {"the face's O–H to its O": {"for_each_molecule": 0.4, "mean_Å": 2.02}}, "heights_Å": [2.2, 2.7, 4.5, 4.7, 5.2], "spacing_Å": 3.3, "hidden_share": 0.87, "widest_opening_Å": 2.4, "charge_e": -0.75, "protons_on_the_face": {"O–H": 3}, "dipole_e_Å": 0.85, "levels_from_the_vacuum_eV": {"highest_filled": -5.2, "lowest_empty": -1.31}}, {"molecules": 6, "per_nm2": 5.0, "is": "the full layer", "bonds_to_the_face": {"O–Hf": {"for_each_molecule": 2.2, "mean_Å": 2.21}, "C–Hf": {"for_each_molecule": 0.2, "mean_Å": 2.71}}, "heights_Å": [2.8, 3.2, 4.3, 5.0, 5.6, 5.7], "spacing_Å": 3.2, "hidden_share": 0.97, "widest_opening_Å": 0.7, "charge_e": -0.75, "protons_on_the_face": {"O–H": 2}, "dipole_e_Å": 0.9, "levels_from_the_vacuum_eV": {"highest_filled": -5.21, "lowest_empty": -1.22}}, {"molecules": 7, "per_nm2": 5.9, "is": "one more than the full layer", "bonds_to_the_face": {"O–Hf": {"for_each_molecule": 2.3, "mean_Å": 2.26}, "C–Hf": {"for_each_molecule": 0.1, "mean_Å": 2.73}}, "heights_Å": [3.0, 4.0, 4.7, 5.1, 5.5, 5.5, 5.8], "spacing_Å": 3.3, "hidden_share": 0.99, "widest_opening_Å": 0.5, "charge_e": -0.75, "protons_on_the_face": {"O–H": 1}, "dipole_e_Å": 1.2, "levels_from_the_vacuum_eV": {"highest_filled": -4.61, "lowest_empty": -1.13}}]}, "full_layer": {"criterion": "By our own criterion the layer is full once further molecules would each gain over 1.0 eV less than the first, on average. That is, roughly and within bounds of our own, how much more weakly a molecule could bind and still be taken up and stay at 200 °C.", "molecules": 6, "per_nm2": 5.0, "count_by_each_method_among_the_listed_coverages": {"r²SCAN+rVV10": 6, "rev-vdW-DF2": 6, "optB88-vdW": 6, "HSE06-D3(BJ)": 6, "ωB97M-V": 6}}, "values": [{"quantity": "the energy of adding the first molecule", "eV": {"r²SCAN+rVV10": -0.85, "rev-vdW-DF2": -0.7, "optB88-vdW": -0.86, "HSE06-D3(BJ)": -0.89, "ωB97M-V": -0.9}, "agreement": "The slab's 5 methods with dispersion agree on the sign, and span 0.20 eV, or 24% of r²SCAN+rVV10's value."}, {"quantity": "the mean energy of adding a molecule, up to the full layer", "eV": {"r²SCAN+rVV10": -0.67, "rev-vdW-DF2": -0.56, "optB88-vdW": -0.73, "HSE06-D3(BJ)": -0.69, "ωB97M-V": -0.73}, "agreement": "The slab's 5 methods with dispersion agree on the sign, and span 0.17 eV, or 25% of r²SCAN+rVV10's value."}], "structure": {"about": "The full layer as r²SCAN+rVV10 relaxed it, in Å, without the hydrogens on carbon. The vacuum lies along +z.", "cell_in_the_plane": [[11.05, 0.0], [-0.3, 10.82]], "molecules": ["C 8.25 7.65 22.28; C 7.44 6.98 21.18; C 8.10 7.15 19.82; C 7.33 6.62 18.65; O 7.91 6.65 17.53; O 6.15 6.20 18.81", "C -0.21 -0.32 19.71; C 0.73 -0.24 18.52; C 2.21 -0.29 18.93; C 3.07 -0.02 17.73; O 3.10 -0.88 16.80; O 3.72 1.07 17.67", "C 3.11 2.75 21.99; C 3.57 3.00 20.56; C 2.39 3.31 19.65; C 2.78 3.57 18.22; O 2.01 3.20 17.31; O 3.88 4.17 18.01", "C 9.90 3.90 20.19; C 9.22 2.83 19.35; C 8.06 3.40 18.54; C 7.43 2.42 17.60; O 8.20 1.67 16.94; O 6.16 2.40 17.53", "C 5.50 -0.37 21.17; C 6.24 -0.05 19.87; C 5.99 -1.12 18.80; C 6.72 -0.78 17.54; O 6.09 -0.22 16.55; O 7.95 -0.95 17.42", "C 1.82 6.97 22.51; C 2.54 6.99 21.17; C 1.56 7.00 20.01; C 2.18 6.98 18.63; O 1.41 6.90 17.66; O 3.45 7.03 18.54"], "atoms_of_the_face_that_they_are_bonded_to": "Hf 4.70 5.92 17.16; Hf 2.20 10.06 14.69; Hf 7.48 6.61 15.40; Hf 7.93 0.19 15.32; Hf 4.88 1.69 15.94; Hf 1.80 3.23 15.16; Hf 1.71 6.92 15.48"}, "run_times": ["search for a layer's packing with the learned potential PET-MAD and D3(BJ), 9 runs (118 to 222 atoms): 4 to 801 s each on 32 vCPUs (Intel Xeon).", "r²SCAN+rVV10 relaxation, with the learned potential PET-MAD choosing the steps, 3 runs (105 to 160 atoms): 23 to 335 s each on 16 vCPUs (AMD EPYC, Intel Xeon).", "r²SCAN+rVV10 single point, with a search for lower electronic states, 10 runs (105 to 182 atoms): 104 to 516 s each on 16 vCPUs (AMD EPYC, Intel Xeon).", "anneals by molecular dynamics, and relaxations with a learned potential, and not DFT, 7 runs (116 to 182 atoms): 120 to 205 s each on one shared H100.", "r²SCAN+rVV10 start of a relaxation, with the learned potential PET-MAD choosing the steps, 35 runs (116 to 182 atoms): 39 to 215 s each on 16 vCPUs (AMD EPYC, Intel Xeon).", "r²SCAN+rVV10 relaxation of a molecule in the DFT code, with the learned potential PET-MAD choosing the steps, 2 runs (3 to 14 atoms): 38 to 51 s each on 8 vCPUs (Intel Xeon).", "r²SCAN+rVV10 single point of a molecule in the DFT code, with a search for lower electronic states, 2 runs (3 to 14 atoms): 39 to 47 s each on 8 vCPUs (Intel Xeon).", "search for a layer's weakest molecule with the learned potential PET-MAD and D3(BJ) (183 atoms): 158 s on 16 vCPUs (AMD EPYC).", "rev-vdW-DF2 single point, with a search for lower electronic states, 9 runs (105 to 182 atoms): 49 to 212 s each on 16 vCPUs (AMD EPYC, Intel Xeon).", "optB88-vdW single point, with a search for lower electronic states, 9 runs (105 to 182 atoms): 69 to 240 s each on 16 vCPUs (AMD EPYC, Intel Xeon).", "HSE06-D3(BJ) single point, with a search for lower electronic states (105 atoms): 21 s on one H200.", "ωB97M-V single point, with a search for lower electronic states (105 atoms): 47 s on one H200.", "HSE06-D3(BJ) single point, with a search for lower electronic states, 8 runs (116 to 182 atoms): 555 to 1,613 s each on 16 vCPUs (AMD EPYC, Intel Xeon).", "ωB97M-V single point, with a search for lower electronic states, 8 runs (116 to 182 atoms): 1,772 to 5,109 s each on 16 vCPUs (AMD EPYC, Intel Xeon).", "rev-vdW-DF2 single point of a molecule in the DFT code, with a search for lower electronic states, 2 runs (3 to 14 atoms): 33 to 67 s each on 8 vCPUs (Intel Xeon).", "optB88-vdW single point of a molecule in the DFT code, with a search for lower electronic states, 2 runs (3 to 14 atoms): 30 to 69 s each on 8 vCPUs (Intel Xeon).", "HSE06-D3(BJ) single point of a molecule in the DFT code, with a search for lower electronic states, 2 runs (3 to 14 atoms): 29 to 43 s each on 8 vCPUs (Intel Xeon).", "ωB97M-V single point of a molecule in the DFT code, with a search for lower electronic states, 2 runs (3 to 14 atoms): 108 to 146 s each on 8 vCPUs (Intel Xeon)."]}